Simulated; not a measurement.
{"formula": "GeSe", "space_group": "Pnma", "property": "the band gap in LAK, TASK, mTASK or HLE17, semilocal stand-ins for a hybrid", "method": {"name": "a meta-GGA made for gaps, starting from the crystal as relaxed in r²SCAN+rVV10", "program": "VASP 6.6.1", "settings": {"functional": "TASK"}, "run_in": "TASK", "in_general": "Each meta-GGA is self-consistent on the ground state's structure and magnetic order, without spin–orbit coupling. In our tests against measured gaps, mean errors for s–p semiconductors and wide-gap insulators were: TASK +0.1 and −0.5 eV, mTASK +0.4 and +0.5, LAK −0.2 and −2.4, HLE17 −0.3 and −1.7, and r²SCAN −0.6 and −2.5. All were low for oxides with empty d shells, and TASK averaged −0.7 in oxides and fluorides. VASP gives the levels, and our own scripts find the band edges. Any check in GPAW calls Libxc through a wrapper of our own for LAK and HLE17, and makes some of its PAW files afresh."}, "values": {"band_gap_in_TASK_in_eV": 1.43, "excess_of_the_least_direct_gap_over_the_band_gap_in_TASK_in_eV": 0}, "structure": {"cell": {"a": 10.957, "b": 3.798, "c": 4.547}, "sites": [["Ge", "4c", 0.1242, 0.25, 0.1164], ["Se", "4c", 0.3518, 0.25, 0.9896]], "relaxed_in": "r²SCAN+rVV10", "starting_structure": "a measured one from the Crystallography Open Database"}, "notes_on_the_results": {"notes": ["Band gap in TASK, by VASP, on the structure that r²SCAN+rVV10 gave: 1.43 eV, direct, at Γ.", "Band gap in r²SCAN+rVV10 itself, by our DFT code in the ground state: 1.03 eV, direct, at Γ."]}, "run_times": {"this_calculation": ["VASP, TASK ground state and band-edge search (8 atoms, 60 k-points): 2.1 min on 16 vCPUs (AMD EPYC)."]}}